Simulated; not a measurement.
{"property": "hyperfine couplings of a paramagnetic defect, as ESR and ENDOR would see them", "host": "Hf₀.₅Zr₀.₅O₂ in hafnia's polar orthorhombic form, with Hf and Zr in alternate (001) planes", "formula": "HfZrO4", "defect": "Sc on a site of Hf next to Ta on a site of Hf", "symbol": "Sc_Hf–Ta_Hf", "charge": 1, "spin_S": "1/2", "method": "Every coupling is calculated by DFT, and not measured, in the plane-wave PAW program VASP 6.6.1 (a patched build), with the tensors as in Szász, Hornos, Marsman and Gali (Phys. Rev. B 88, 075202). Each is under its method's name: the screened hybrid HSE06; DD-PBE0, an unscreened hybrid with a share of 1/ε∞ = 0.205 of exact exchange (with ε∞ from r²SCAN in our DFT code); the meta-GGA r²SCAN; or the GGA PBEsol. With less exact exchange a trapped carrier tends to spread further. The cell has 144 sites, on r²SCAN's lattice from our DFT code, with the Γ point alone, a cutoff of 400 eV and the PAW files Hf_sv, O, Sc_sv, Ta_sv_GW and Zr_sv_GW. The starting structure and the spin came from an earlier search over sites, shapes and spins, in r²SCAN and HSE06 in our DFT code. HSE06 relaxed it at that spin, aiming at forces under 0.05 eV/Å. Each method was then made self-consistent at that one structure and spin, from HSE06's orbitals. The contact term includes VASP's perturbative term for the core's polarisation at O and Sc, which VASP finds with a GGA's potential in every method. It leaves out the frozen core's polarisation at Hf, Ta and Zr. No quadrupole coupling is given for Ta and Hf, as the field gradient there depends too much on the PAW file or on spin–orbit coupling. The calculation is scalar-relativistic, with no spin–orbit coupling, and so has no g shift and no orbital term. It has no vibrations either. Nuclear spins, moments and abundances are from EasySpin's table, after Stone (IAEA INDC(NDS)-0658 and 0650).", "lab_check": "For nuclei other than transition-metal guests' own, the method passed its check against 73 measured couplings of 45 centres: HSE06's median error in a coupling's size was 7%, with 65 within 30%. DD-PBE0's was 7%, r²SCAN's 10% and PBEsol's 19%. HSE06's median error in 16 measured quadrupole couplings' sizes was 8%, and 58 of 71 centres had the point group of their source's model. Signs weren't checked, and many of the measured values were read from abstracts or from others' tables. Another 8 measured centres have no finished calculation.", "known_error": "In tests in HSE06 on a few centres, the largest coupling of the atom with the most spin changed by up to 7% in a cell twice as large (5 centres, in SiC, AlN, Si₃N₄ and HfO₂), by up to 3% with a higher cutoff and finer grids (9 centres), and by under 1% when relaxed further (10). In the first two of those tests, weaker couplings changed by up to 11% and 6%. All of those were at the Γ point. For five more centres in smaller cells of InGaZnO₄, In₂O₃ and ZnO, three of them at a mean-value point, the higher cutoff and finer grids changed none by over 4%. In narrower gaps the spin reaches further, and the errors are larger: for Se⁺ in Si, in PBEsol, 512 sites on a mesh changed the nearest Si's coupling by about 20%, and a weaker one by over a factor of two. Each PAW file was tested on a few small radicals or free ions, against all-electron X2C in PySCF in the same functional, with the coupling's operator by our own code. Each isotope below has VASP's error in a for the worst test with s-like spin, and for the worst with pure p or d spin, whose a comes from polarisation alone, where there was such a test. Those errors are percentages of the all-electron HSE06 value, and a positive one lies on the side away from zero. With p or d spin, much of r²SCAN's and PBEsol's difference from HSE06 in a is this error in the core's treatment, so b and the atoms' spins compare the functionals more fairly. The field gradients weren't tested in that way. Quadrupole couplings of B, Zn, Ga, Ge and In may be somewhat off. Searching 61 defects again, with three times the random moves, found a lower state at 7 of their 183 stable charges (4%).", "definitions": "Couplings are for H = S·A·I, with the state's whole spin S, and include the sign of the isotope's magnetic moment. The isotropic part a is the contact term. The axial part b is half of the dipolar principal value of largest size, so an axial tensor has a + 2b along its axis and a − b across it. At g = 2, 28.0 MHz splits a line by 1 mT. Vzz is the electric field gradient's principal value of largest size, and η is |Vxx − Vyy|/|Vzz|. In the methods other than HSE06, b and Vzz are from the principal values whose axes lie nearest to HSE06's. An atom's spin is the net spin, in electrons, of all the space that is nearer to it than to any other atom, so a vacancy's is shared among its neighbours. The parts by angular momentum are those within its PAW sphere, which misses much of a diffuse orbital and can take in some of a neighbour's. Places are in Å from the defect's middle. They and the axes are in the Cartesian frame of the primitive cell below. A small v is a vacancy.", "notes": ["No a is given in r²SCAN for Ta. In the other methods it may be well off too, through the PAW file. ", "A small a of Zr is rough, and wasn't used in finding the point group. The couplings were calculated with VASP's fine grid doubled. "], "structure_in_HSE06": {"in_words": "One Sc lies on a 7-fold site of Hf, with 7 O at 2.11 to 2.42 Å. One Ta lies on a 7-fold site of Hf, with 7 O at 1.92 to 2.24 Å. Those two atoms are 3.51 Å apart.", "atoms_as_element_x_y_z_spin": ["Sc 1.35 -1.12 0.04 -0.01", "Ta -1.35 1.12 -0.04 0.00", "O -2.23 2.69 -0.71 0.00", "O -0.41 -0.14 -1.29 0.01", "O -2.68 0.17 1.18 0.00", "O -0.88 2.12 1.67 0.00", "O 0.34 2.11 -0.70 0.00", "O -0.14 -0.17 1.21 0.00", "O 2.34 0.18 -1.31 0.00", "O 2.54 0.17 1.26 0.00", "O 1.80 -2.23 1.81 0.01", "O 2.95 -2.28 -0.79 0.05", "O 0.32 -2.83 -0.80 0.81", "O -2.94 0.14 -1.27 0.00"]}, "spin_on_all_atoms_by_element": {"HSE06": {"Hf": -0.01, "O": 1.04, "Sc": -0.01, "Ta": 0.0, "Zr": -0.02}, "DD-PBE0": {"Hf": -0.01, "O": 1.04, "Sc": -0.01, "Ta": 0.0, "Zr": -0.02}, "r²SCAN": {"Hf": -0.01, "O": 1.04, "Sc": -0.01, "Ta": 0.0, "Zr": -0.02}, "PBEsol": {"Hf": -0.01, "O": 1.04, "Sc": -0.01, "Ta": 0.0, "Zr": -0.02}}, "isotopes": {"⁴⁵Sc": {"I": "7/2", "γ/2π_MHz/T": 10.359, "Q_barn": -0.22, "natural_abundance_percent": 100.0, "tests_on_radicals": {"with pure d spin": {"all_electron_a_in_HSE06_MHz": -230, "VASP's_error_percent": {"HSE06": 3, "r²SCAN": -24, "PBEsol": 4}}, "with s-like spin": {"all_electron_a_in_HSE06_MHz": 1569, "VASP's_error_percent": {"HSE06": -4, "r²SCAN": 1, "PBEsol": -4}}, "VASP's_error_in_b_in_HSE06_percent": 13}}, "¹⁸¹Ta": {"I": "7/2", "γ/2π_MHz/T": 5.163, "Q_barn": 3.17, "natural_abundance_percent": 99.988, "tests_on_radicals": {"with pure d spin": {"all_electron_a_in_HSE06_MHz": -978, "VASP's_error_percent": {"HSE06": 28, "r²SCAN": 41, "PBEsol": 19}}}}, "¹⁷O": {"I": "5/2", "γ/2π_MHz/T": -5.774, "Q_barn": -0.0256, "natural_abundance_percent": 0.038, "tests_on_radicals": {"with s-like spin": {"all_electron_a_in_HSE06_MHz": -275, "VASP's_error_percent": {"HSE06": 3, "r²SCAN": 15, "PBEsol": 6}}, "with pure p spin": {"all_electron_a_in_HSE06_MHz": -58.8, "VASP's_error_percent": {"HSE06": 5, "r²SCAN": 69, "PBEsol": 19}}, "VASP's_error_in_b_in_HSE06_percent": 2}}, "¹⁷⁷Hf": {"I": "7/2", "γ/2π_MHz/T": 1.728, "Q_barn": 3.37, "natural_abundance_percent": 18.6, "tests_on_radicals": {"with pure d spin": "none", "with s-like spin": {"all_electron_a_in_HSE06_MHz": 511, "VASP's_error_percent": {"HSE06": 10, "r²SCAN": 10, "PBEsol": 12}}, "VASP's_error_in_b_in_HSE06_percent": -7}}, "⁹¹Zr": {"I": "5/2", "γ/2π_MHz/T": -3.975, "Q_barn": -0.176, "natural_abundance_percent": 11.22, "tests_on_radicals": {"with pure d spin": {"all_electron_a_in_HSE06_MHz": 241, "VASP's_error_percent": {"HSE06": 16, "r²SCAN": 58}}, "with s-like spin": {"all_electron_a_in_HSE06_MHz": -255, "VASP's_error_percent": {"HSE06": -12, "r²SCAN": -9, "PBEsol": -10}}, "VASP's_error_in_b_in_HSE06_percent": 0}}}, "about_the_shells": "No symmetry was imposed on the runs. The approximate point group has those of the crystal's operations that keep the nearby atoms within 0.07 Å (0.2 Å in a flexible network, if its bonds match), and the main spins and their couplings within 15%, in HSE06 or on a mesh if one was run. Spins and tensors are averaged over it, since the supercell and its k-point often have less symmetry than the defect. Where they split like nuclei by more than that, the group found is too low. A shell is the nuclei of one element that lie about as far from the defect's middle and whose principal values match within about 5% of the largest, by symmetry or by chance. Its values are their mean, and its place, neighbours and axis are those of one of them. Only the defect's own atoms, those with the most spin and the most strongly coupled are given, and none that lies nearly as close to the defect's image in the next cell. The values are for one frozen structure, whose spin can be gathered on fewer atoms than ESR finds. A real centre that hops or tunnels between like distortions shows their average, and one on another of the host's sites may differ.", "approximate_point_group": "C1", "shells": [{"nucleus": "⁴⁵Sc", "count": 1, "role": "the defect's own", "place_Å": "1.35 -1.12 0.04", "from_the_nearest_atom_with_the_most_spin_Å": 2.16, "neighbours": "7 O at 2.11 to 2.42 Å", "spin_on_each_atom": {"HSE06": -0.01, "DD-PBE0": -0.01, "r²SCAN": -0.012, "PBEsol": -0.009}, "spin_in_its_sphere_in_HSE06": {"s": -0.001, "p": -0.002, "d": -0.01}, "isotropic_a_MHz": {"HSE06": -14.9, "DD-PBE0": -14.1, "r²SCAN": -16.6, "PBEsol": -10.1}, "core's_part_of_a_in_HSE06_MHz": 1.41, "axial_b_MHz": {"HSE06": -0.33, "DD-PBE0": -0.33, "r²SCAN": -0.29, "PBEsol": -0.27}, "principal_values_in_HSE06_MHz": [-15.5, -14.7, -14.4], "axis_of_b_in_HSE06": "0.93 -0.27 0.25", "quadrupole_coupling_eQVzz/h_MHz": {"HSE06": -12.9, "DD-PBE0": -13.0, "r²SCAN": -13.5, "PBEsol": -13.6}, "η_in_HSE06": 0.74}, {"nucleus": "¹⁸¹Ta", "count": 1, "role": "the defect's own", "place_Å": "-1.35 1.12 -0.04", "from_the_nearest_atom_with_the_most_spin_Å": 4.35, "neighbours": "7 O at 1.92 to 2.24 Å", "spin_on_each_atom": {"HSE06": 0.0, "DD-PBE0": 0.0, "r²SCAN": 0.0, "PBEsol": 0.0}, "isotropic_a_MHz": {"HSE06": 1.26, "DD-PBE0": 1.38, "PBEsol": 0.75}, "axial_b_MHz": {"HSE06": 0.69, "DD-PBE0": 0.74, "r²SCAN": 0.89, "PBEsol": 1.06}, "principal_values_in_HSE06_MHz": [2.65, 0.66, 0.48], "axis_of_b_in_HSE06": "-0.35 0.50 0.80"}, {"nucleus": "¹⁷O", "count": 1, "role": "the one with the most spin in HSE06", "place_Å": "0.32 -2.83 -0.80", "neighbours": "1 Sc at 2.16 Å, 1 Hf at 2.25 Å and 1 Zr at 2.27 Å", "spin_on_each_atom": {"HSE06": 0.811, "DD-PBE0": 0.782, "r²SCAN": 0.703, "PBEsol": 0.537}, "spin_in_its_sphere_in_HSE06": {"s": 0.012, "p": 0.654}, "isotropic_a_MHz": {"HSE06": -46.1, "DD-PBE0": -41.8, "r²SCAN": -84.9, "PBEsol": -21.6}, "core's_part_of_a_in_HSE06_MHz": 103, "axial_b_MHz": {"HSE06": -121, "DD-PBE0": -117, "r²SCAN": -106, "PBEsol": -79.2}, "principal_values_in_HSE06_MHz": [-288, 75.5, 74.2], "axis_of_b_in_HSE06": "0.78 -0.52 0.34", "quadrupole_coupling_eQVzz/h_MHz": {"HSE06": -13.9, "DD-PBE0": -13.4, "r²SCAN": -11.8, "PBEsol": -8.18}, "η_in_HSE06": 0.04}, {"nucleus": "¹⁷O", "count": 1, "place_Å": "-2.18 -2.26 -0.77", "from_the_nearest_atom_with_the_most_spin_Å": 2.56, "neighbours": "2 Hf at 2.04 to 2.22 Å and 1 Zr at 2.15 Å", "spin_on_each_atom": {"HSE06": 0.097, "DD-PBE0": 0.108, "r²SCAN": 0.126, "PBEsol": 0.143}, "spin_in_its_sphere_in_HSE06": {"s": 0.003, "p": 0.088}, "isotropic_a_MHz": {"HSE06": -16.7, "DD-PBE0": -15.9, "r²SCAN": -22.3, "PBEsol": -10.8}, "core's_part_of_a_in_HSE06_MHz": 14.3, "axial_b_MHz": {"HSE06": -16.8, "DD-PBE0": -18.4, "r²SCAN": -21.0, "PBEsol": -22.4}, "principal_values_in_HSE06_MHz": [-50.4, 0.3, -0.01], "axis_of_b_in_HSE06": "1.00 0.06 0.02", "quadrupole_coupling_eQVzz/h_MHz": {"HSE06": 2.1, "DD-PBE0": 2.09, "r²SCAN": 2.01, "PBEsol": 1.88}, "η_in_HSE06": 0.84}, {"nucleus": "¹⁷O", "count": 1, "place_Å": "2.95 -2.28 -0.79", "from_the_nearest_atom_with_the_most_spin_Å": 2.68, "neighbours": "1 Hf at 2.02 Å, 1 Zr at 2.13 Å and 1 Sc at 2.15 Å", "spin_on_each_atom": {"HSE06": 0.048, "DD-PBE0": 0.056, "r²SCAN": 0.079, "PBEsol": 0.104}, "spin_in_its_sphere_in_HSE06": {"s": 0.001, "p": 0.044}, "isotropic_a_MHz": {"HSE06": -7.58, "DD-PBE0": -7.48, "r²SCAN": -12.2, "PBEsol": -5.96}, "core's_part_of_a_in_HSE06_MHz": 7.11, "axial_b_MHz": {"HSE06": -8.55, "DD-PBE0": -9.78, "r²SCAN": -13.1, "PBEsol": -16.0}, "principal_values_in_HSE06_MHz": [-24.7, 1.12, 0.84], "axis_of_b_in_HSE06": "0.91 0.41 0.08", "quadrupole_coupling_eQVzz/h_MHz": {"HSE06": -0.86, "DD-PBE0": -0.79, "r²SCAN": -0.69, "PBEsol": -0.15}, "η_in_HSE06": 0.85}, {"nucleus": "¹⁷⁷Hf", "count": 1, "place_Å": "-1.43 -3.99 0.00", "from_the_nearest_atom_with_the_most_spin_Å": 2.25, "neighbours": "7 O at 2.04 to 2.25 Å", "spin_on_each_atom": {"HSE06": -0.012, "DD-PBE0": -0.012, "r²SCAN": -0.012, "PBEsol": -0.009}, "spin_in_its_sphere_in_HSE06": {"p": -0.001, "d": -0.011}, "isotropic_a_MHz": {"HSE06": -15.3, "DD-PBE0": -14.8, "r²SCAN": -15.0, "PBEsol": -11.8}, "axial_b_MHz": {"HSE06": -0.63, "DD-PBE0": -0.58, "r²SCAN": -0.5, "PBEsol": -0.31}, "principal_values_in_HSE06_MHz": [-16.5, -15.2, -14.1]}, {"nucleus": "¹⁷O", "count": 1, "place_Å": "-0.83 -2.93 -3.30", "from_the_nearest_atom_with_the_most_spin_Å": 2.76, "neighbours": "2 Zr at 2.04 to 2.15 Å and 1 Hf at 2.15 Å", "spin_on_each_atom": {"HSE06": 0.023, "DD-PBE0": 0.025, "r²SCAN": 0.027, "PBEsol": 0.028}, "spin_in_its_sphere_in_HSE06": {"s": 0.001, "p": 0.022}, "isotropic_a_MHz": {"HSE06": -5.16, "DD-PBE0": -4.84, "r²SCAN": -5.75, "PBEsol": -3.46}, "core's_part_of_a_in_HSE06_MHz": 3.54, "axial_b_MHz": {"HSE06": -4.48, "DD-PBE0": -4.64, "r²SCAN": -4.86, "PBEsol": -4.65}, "principal_values_in_HSE06_MHz": [-14.1, -0.73, -0.63], "axis_of_b_in_HSE06": "0.39 -0.03 0.92", "quadrupole_coupling_eQVzz/h_MHz": {"HSE06": 2.18, "DD-PBE0": 2.14, "r²SCAN": 2.02, "PBEsol": 1.83}, "η_in_HSE06": 0.72}, {"nucleus": "⁹¹Zr", "count": 1, "place_Å": "0.95 -3.96 -2.67", "from_the_nearest_atom_with_the_most_spin_Å": 2.27, "neighbours": "7 O at 2.02 to 2.27 Å", "spin_on_each_atom": {"HSE06": -0.009, "DD-PBE0": -0.009, "r²SCAN": -0.009, "PBEsol": -0.007}, "spin_in_its_sphere_in_HSE06": {"s": -0.002, "d": -0.007}, "isotropic_a_MHz": {"HSE06": 7.7, "DD-PBE0": 7.35, "r²SCAN": 6.13, "PBEsol": 4.82}, "axial_b_MHz": {"HSE06": 0.35, "DD-PBE0": 0.39, "r²SCAN": 0.43, "PBEsol": 0.45}, "principal_values_in_HSE06_MHz": [8.4, 7.67, 7.03], "quadrupole_coupling_eQVzz/h_MHz": {"HSE06": -35.6, "DD-PBE0": -34.9, "r²SCAN": -32.5, "PBEsol": -29.7}, "η_in_HSE06": 0.28}], "agreement_between_methods": {"about": "Each is against HSE06. The overlap is 1 − Σ|s − s′|/Σ(|s| + |s′|) over all atoms, and is 1 where their spins are the same. The counts and the mean are over the shells above that have a principal value of 5 MHz or more in HSE06, and the mean is of the changes' sizes, in the principal value whose axis lies nearest to that of HSE06's largest. DD-PBE0 has nearly HSE06's share of exact exchange in this host, so their agreement is little test.", "DD-PBE0": {"overlap_of_the_atoms'_spins": 0.97, "shells_with_the_same_sign_of_a": "7 of 7", "same_strongest_shell": true, "mean_change_in_the_largest_principal_value_percent": 4}, "r²SCAN": {"overlap_of_the_atoms'_spins": 0.9, "shells_with_the_same_sign_of_a": "7 of 7", "same_strongest_shell": true, "mean_change_in_the_largest_principal_value_percent": 18}, "PBEsol": {"overlap_of_the_atoms'_spins": 0.74, "shells_with_the_same_sign_of_a": "7 of 7", "same_strongest_shell": true, "mean_change_in_the_largest_principal_value_percent": 29}}, "host_crystal": {"space_group": "Pc", "primitive_cell_Å": ["0.0000 5.0511 0.0000", "-0.0077 0.0000 5.0781", "5.2654 0.0000 -0.0080"], "supercell_matrix": [[-2, 1, -1], [1, -2, -1], [-1, -2, 1]], "nearest_image_Å": 12.5}, "run_times": ["a rough start in PBEsol or PBEsol+U, an HSE06 relaxation, and the couplings in HSE06 and then in the three other methods, in VASP (144 atoms): 11,330 s on 16 vCPUs (AMD EPYC)."]}